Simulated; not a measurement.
{"formula": "As2S5", "space_group": "C2/c", "property": "lattice thermal conductivity", "of": {"temperature_K": 600}, "method": {"name": "the phonons' Boltzmann equation with three-phonon, four-phonon and isotope scattering, and wave-like tunnelling between branches, on forces from r²SCAN+rVV10", "program": "The DFT code, phono3py 4.13 and FourPhonon 1.3, with our own scripts for the force constants", "known_error": "In our tests near 300 K, some in PBEsol, crystals that were too anharmonic for this method or had imaginary modes came out at 0.3 to 4 times the measured value."}, "notes": ["An element's sites are numbered in the order in which the structure lists them.", "Wavevectors q are in the reciprocal axes of the conventional cell.", "The remaining notes are on the crystal's structure and ground state.", "The gap in r²SCAN+rVV10 is typically 20 to 30% too narrow, by our tests."], "caution": "Some of these results are doubtful; see the notes after them.", "structure": {"cell": {"a": 14.224, "b": 8.616, "c": 6.201, "beta": 112.05}, "sites": [["As", "8f", 0.1263, 0.0888, 0.2716], ["S", "4e", 0, 0.9137, 0.25], ["S", "8f", 0.0399, 0.4197, 0.4195], ["S", "8f", 0.223, 0.077, 0.665]], "relaxed_in": "r²SCAN+rVV10", "starting_structure": "a calculated one from the Open Quantum Materials Database"}, "values": {"conductivity_W_per_m_K": null}, "ground_state": {"method": "r²SCAN+rVV10", "program": "dft", "energy_above_hull_meV_per_atom": 67, "magnetic_order": "none"}, "notes_on_the_results": {"notes": ["The conductivity isn't settled, since at 600 K the calculated widths of its phonons are on average 11.3% of their frequencies, and we trust this perturbation theory only up to 8%. Without four-phonon scattering, whose calculated rates are unsure once they are so high, the mean width would be 5.6%. The fitted force constants give no imaginary phonon.", "Much of the heat would pass by tunnelling between modes, which this method overestimates in a crystal of weakly bound layers, chains or molecules. The solution itself came to 0.58 W/(m K), as a mean over directions. That and the figures below may be far off, and count as no values. In our tests, crystals that were too anharmonic mostly came out at 0.4 to 0.9 times their measured conductivities, but CuI at 4 times. The force constants were fitted to the forces in 100 randomly displaced supercells, with Born charges found by perturbation theory with r²SCAN.", "By direction, the solution came to 0.43 W/(m K) along a, 0.21 along b and 1.18 along c, and its principal values are 0.21, 0.34 and 1.18. The lowest lies along b. The lowest isn't settled, since much of it is tunnelling between modes, which this method overestimates across weakly bound layers or chains. The middle principal value, 0.34, may be too high, since 59% of it is tunnelling between modes, which this method overestimates across weakly bound chains or molecules.", "The heat capacity is 1.60 MJ/(m³ K). In displacements as large as classical thermal motion's, the cubic forces are 24% of the harmonic ones. The strongest bonds set that figure, which says little of a loosely held atom. Over all the modes, most of which carry little heat, the phonons' widths are on average 11.3% of their frequencies, and would be 5.6% without four-phonon scattering. Four-phonon collisions make 29% of the scattering of those that carry the heat.", "Half of the heat is carried by phonons below 52 cm⁻¹, and nine tenths below 189, in a spectrum that reaches 540 and whose widest gap runs from 389 to 534. Half is carried by free paths of over 1.4 nm, in modes that hold 4.0% of the heat capacity. Half is carried by phonons that are faster than 1.7 km/s, and half by those that live longer than 0.84 ps. These medians follow whichever modes still carry the heat, so more scattering can raise them.", "By frequency, in steps of 50 cm⁻¹ from zero, the shares of the heat are 48, 13, 17, 13, 2 and 1%, with 5% above 300. By branch, counted from the lowest at each wavevector, the first 6 carry 12, 16, 18, 3, 4 and 1%, and the other 36 together 46%.", "These are the 8 modes with the largest shares of the heat on this mesh of 630 wavevectors, each with its number of equivalent wavevectors, its frequency, speed and lifetime, and their joint share: branch 3 at q = (1/5, 0, 0), ×2, 16 cm⁻¹, 3.3 km/s, 9.5 ps, 2.0%; branch 3 at q = (0, 1/7, 1/9), ×4, 30 cm⁻¹, 4.0 km/s, 3.0 ps, 1.8%; branch 3 at q = (0, 0, 1/9), ×2, 29 cm⁻¹, 4.3 km/s, 4.0 ps, 1.7%; branch 3 at q = (1/5, 0, −1/9), ×2, 29 cm⁻¹, 4.1 km/s, 4.4 ps, 1.7%; branch 3 at q = (0, 1/7, 0), ×2, 13 cm⁻¹, 2.4 km/s, 11 ps, 1.4%; branch 3 at q = (1/5, 1/7, −1/9), ×4, 30 cm⁻¹, 3.7 km/s, 2.4 ps, 1.2%; branch 3 at q = (1/5, 1/7, 0), ×4, 21 cm⁻¹, 2.7 km/s, 4.2 ps, 1.1%; branch 2 at q = (1/5, 0, −1/9), ×2, 16 cm⁻¹, 2.5 km/s, 6.7 ps, 1.0%. The modes nearest Γ also stand for the longer waves that the mesh misses, so their shares, and those of the lowest frequencies, depend on the mesh. The four-phonon rates are sampled at random, so the lifetime and share of a mode that is scattered mostly that way can be far off.", "It would be 30% higher without four-phonon scattering, the same with one isotope of each element, and 2% lower by relaxation times, which treat every collision as resisting the flow. Tunnelling between modes gives 44% of it, or 0.25 W/(m K), which is left out of the shares of the heat above. Our own correction for the longest sound waves, which phono3py's mesh samples poorly, gives 5% of the conductivity. In grains of 100 nm, whose walls scatter every phonon, it is 0.56 W/(m K), or 97% as much. Of the heat in those grains, tunnelling aside, half is carried below 56 cm⁻¹ and nine tenths below 190, and the lowest three branches carry 44%. Tunnelling isn't calculated again for the mean values without four-phonon scattering, with one isotope of each element and in grains, but is held at 0.25 W/(m K).", "By the fitted force constants, the lowest optical mode at Γ is 38 cm⁻¹, with 66% of its kinetic energy on S (33% on S3 and 32% on S2) and 34% on As; and the lowest mode of the waves that double the cell, at the zone-boundary point q = (1, 0, 0), is 16 cm⁻¹, moving the atoms mostly along c, with 58% of its kinetic energy on As and 42% on S (24% on S3 and 11% on S1). Under 40 cm⁻¹ the fit can be off by tens of cm⁻¹, and can hide a weak instability.", "At 600 K its phonons are strongly damped. Heat then also shifts their frequencies, which is left out, and can change the value by a third or more.", "A separate calculation of its harmonic spectrum, by frozen waves, found no imaginary mode at its own wavevectors."]}, "run_times": {"this_property": ["Drawing of randomly displaced supercells: 1 s on 4 vCPUs (Intel Xeon).", "r²SCAN+rVV10 single point, 104 runs: from 6 s (56 atoms, 4 k-points) to 33 s (70 atoms, 12 k-points) on 16 vCPUs (AMD EPYC), summing to 25 min.", "r²SCAN DFPT permittivity and Born charges with their ground state (14 atoms, 50 k-points, further k-points of its own for the field's response): 57 s on 16 vCPUs (AMD EPYC).", "phono3py and FourPhonon, phonon Boltzmann transport with three-phonon scattering and randomly sampled four-phonon processes, after a fit of force constants to given forces (14 atoms, 630 three-phonon q-points): 7.3 min on 16 vCPUs (AMD EPYC).", "Together these used 8.9 vCPU-hours."]}}